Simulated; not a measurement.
{"formula": "RbAmS4", "space_group": "P4/nbm", "property": "Bader charges", "method": {"name": "r²SCAN+rVV10, with Bader's analysis of the density", "program": "our DFT code", "known_error": "In our tests on over 100 crystals, our DFT code's and VASP's mean charges of an element differed by 0.01 e in the median, and by about 0.3 e at most, in perchlorates, where our DFT code's match a calculation with all the electrons."}, "notes": ["A Bader charge is not an oxidation state: in a salt it's usually smaller, and in an alloy it also counts how the atoms share the space.", "Our own script averages the atoms' charges, and gives any maximum of the density on a bond between two like atoms of a non-metal or metalloid to those atoms.", "Electrons between the atoms, as in an electride, count as an atom's unless the density has a maximum there.", "The values leave out spin–orbit coupling.", "The remaining notes are on the crystal's structure and ground state.", "Nearly all the compounds of Am from which the hull is built are copies of like elements' compounds, so a missing competing phase is likelier than usual.", "A partly filled 5f shell has several states in r²SCAN, and a calculation can end in one that is up to 0.1 eV per atom above the lowest, with another gap and another ranking of the magnetic orders. In our tests against measurement, r²SCAN bound trivalent americium too weakly, by about 0.8 eV for each Am atom, and tetravalent by 0.4. So it can make americium divalent where it really isn't.", "The ground state's moments on americium are the spins alone, without the orbital moments that spin–orbit coupling brings. In trivalent americium, the usual kind, the orbital moment cancels the spin, so americium may really have no moment.", "r²SCAN puts the filled 5f levels of americium too high and the empty ones too low, which can close a gap, and then makes its magnetic order unreliable.", "The ground state's two gaps alone don't show whether spin–orbit coupling has inverted the bands.", "r²SCAN+rVV10 can give a metal moments that are too large, or that the real one lacks, and can choose the wrong order."], "caution": "The crystal's structure or ground state is in some doubt; see the notes after the results.", "structure": {"origin_choice": 2, "cell": {"a": 5.97, "c": 8.266}, "sites": [["Rb", "2a", 0.25, 0.25, 0], ["Am", "2b", 0.25, 0.25, 0.5], ["S", "8m", 0.1261, 0.8739, 0.2971]], "relaxed_in": "r²SCAN+rVV10", "starting_structure": "a guess, made by putting other elements into another crystal's structure, with its cell estimated from like compounds, by learned potentials and a fit to DFT's volumes"}, "values": {"mean_charges_e": {"Rb": 0.82, "Am": 1.7, "S": -0.63}, "mean_basin_volumes_Å3": {"Rb": 27.7, "Am": 19.4, "S": 25.0}}, "ground_state": {"method": "r²SCAN+rVV10", "program": "our DFT code", "energy_above_hull_meV_per_atom": 2, "magnetic_order": "ferromagnetic", "kind_of_order_is_decided_in_this_method": false}, "notes_on_the_results": {"notes": ["The remaining notes are on the crystal's structure and ground state.", "The magnetic order is undecided, since the lowest states are too close to rank with confidence."]}, "run_times": {"this_property": ["Our DFT code, r²SCAN+rVV10 single point with Bader charges (12 atoms, 288 k-points, spin-polarised): 48 s on 16 vCPUs (Intel Xeon)."]}}